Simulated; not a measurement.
{"title": "The resistivity that dilute W adds to Al", "method": "Plane-wave PAW DFT in our DFT code, at 570 eV with a Fermi–Dirac smearing of 0.1 eV. In a small cell of 64 sites, r²SCAN relaxed each defect from one or more shaken starts with no symmetry, and the lowest end was searched for lower electronic and magnetic states in each functional but LAK, which is run without spin, and only where r²SCAN finds no moment. A moment that gains under 0.01 eV is dropped. That form, and up to two within 0.2 eV of it, were then relaxed with their symmetry held in a large cell of 216 sites at the crystal's own lattice, which chose between them. The resistivity is that of a lone defect in the infinite metal, to all orders in the large cell's self-consistent potential (on 4×4×4 k-points), and is averaged over its equivalent sites and orientations. One at.% is one defect for each 100 of the crystal's atoms. PBEsol, RPBE and LAK take the same structure, scaled to their own volume of the crystal. It's the cold, dilute limit, with no phonons, clusters or Kondo effect, and with no spin–orbit coupling unless that is named.", "our tests": "In our r²SCAN tests on about ten symmetric defects in six good metals, a denser mesh or a smearing of 0.04 eV changed the resistivity by at most 2%, and a cell of half the size by at most 4% (or 5% for one very weak scatterer). On 28 impurities' places, about twice as many fresh starts of the same kinds found nothing lower by more than about 0.01 eV, but other kinds of start often did. The functionals' spread is no bound on the error. Where H, B, C, N, O, F, P, S, Cl or Ar stands for a host atom, it was also searched from farther off that site. That found a lower form or pair at about one site in five, as their records say. Other guests had that search only in a few roomy hosts. About 600 of the searched sites also had a wider search in VASP, which led to a still lower form or pair at about 4% of them, so some of the rest probably have one too.", "lab check": "This method passed its lab check on elemental metals. The main method differed from the measured residual resistivities of 67 solutes and vacancies, in 12 elemental metals, by 30% on average, where our limit for passing is 35%. The 6 vacancies were off by a factor of 1.6 on average (5 too high), and the 12 solutes in cobalt by a factor of 1.6 on average (11 too low). The worst was a magnetic solute, too low by a factor of 4.9 in r²SCAN, but within a quarter in three other functionals. The main method differed from 6 less certain values, among them Ru's only two, by a factor of 2.3 on average. We found no measurement for Rh, Ir or a compound.", "host": {"formula": "Al", "structure": "fcc", "space group": "Fm-3m (225)", "a, b and c in r²SCAN, Å": [3.995, 3.995, 3.995]}, "defects": [{"defect": "W on the Al site", "the added resistivity in the dilute limit, in µΩ·cm per at.%, as a mean over directions": {"r²SCAN": 7.95, "PBEsol": 7.42, "RPBE": 7.36, "LAK": 8.42}, "the methods' range, as % of their mean": 14, "that resistivity from the small cell, in r²SCAN": {"relaxed": 7.92, "with the host's atoms left on their sites": 7.94, "relaxed, with spin–orbit coupling": 7.86}, "the relaxed defect, in r²SCAN": {"nearest atoms' distances from it, Å (and those of their sites in the perfect crystal)": ["12 Al at 2.77 (2.83)"], "largest move of a host atom, Å": 0.05, "swelling of the crystal at a fixed number of sites, Å³, from the stress": -2.9}, "search": {"starts": 1}}], "series": ["The resistivity of W in place of an atom in conductors for wiring", "The resistivity of foreign atoms on the Al site of Al"], "structures, in r²SCAN": {"crystal": {"primitive vectors, Å": [[0.0, 1.9977, 1.9977], [1.9977, 0.0, 1.9977], [1.9977, 1.9977, 0.0]], "atoms, Å": ["Al 0 0 0"], "supercell, in primitive vectors": [[6, 0, 0], [0, 6, 0], [0, 0, 6]]}, "W on the Al site": {"place in the crystal, Å": [0.0, 0.0, 0.0], "nearest atoms, from there": ["W 0 0 0", "Al 1.961 1.961 0", "Al -1.961 -1.961 0", "Al 1.961 0 1.961", "Al 0 -1.961 1.961", "Al -1.961 0 -1.961", "Al 0 1.961 -1.961", "Al 0 1.961 1.961", "Al -1.961 0 1.961", "Al -1.961 1.961 0", "Al 0 -1.961 -1.961", "Al 1.961 0 -1.961", "Al 1.961 -1.961 0", "Al 0 0 4.037", "Al 0 4.037 0", "Al -4.037 0 0", "Al 4.037 0 0", "Al 0 -4.037 0", "Al 0 0 -4.037"]}}, "run_times": ["r²SCAN relaxation of the perfect crystal in our DFT code (1 atoms): 3 s on 8 vCPUs (AMD EPYC).", "r²SCAN relaxations from several starts, without symmetry, in our DFT code (64 atoms): 153 s on 16 vCPUs (AMD EPYC).", "r²SCAN search for lower electronic states in our DFT code (64 atoms): 59 s on 16 vCPUs (AMD EPYC).", "PBEsol stresses of the perfect crystal, for its volume, in our DFT code (1 atoms): 5 s on 8 vCPUs (AMD EPYC).", "PBEsol search for lower electronic states in our DFT code (64 atoms): 46 s on 16 vCPUs (AMD EPYC).", "RPBE stresses of the perfect crystal, for its volume, in our DFT code (1 atoms): 6 s on 8 vCPUs (AMD EPYC).", "RPBE search for lower electronic states in our DFT code (64 atoms): 44 s on 16 vCPUs (AMD EPYC).", "r²SCAN relaxation in our DFT code (216 atoms): 42 s on 16 vCPUs (AMD EPYC).", "r²SCAN residual resistivity in our DFT code, 3 runs (64 to 216 atoms): 28 to 216 s each on 16 vCPUs (AMD EPYC).", "PBEsol residual resistivity in our DFT code (216 atoms): 159 s on 16 vCPUs (AMD EPYC).", "RPBE residual resistivity in our DFT code (216 atoms): 127 s on 16 vCPUs (AMD EPYC).", "LAK stresses of the perfect crystal, for its volume, in our DFT code (1 atoms): 6 s on 8 vCPUs (AMD EPYC).", "LAK residual resistivity in our DFT code (216 atoms): 245 s on 16 vCPUs (AMD EPYC).", "r²SCAN+SOC residual resistivity in our DFT code (64 atoms): 163 s on 16 vCPUs (AMD EPYC).", "r²SCAN single point on the perfect supercell in our DFT code, 2 runs (64 to 216 atoms): 6 to 13 s each on 16 vCPUs (AMD EPYC).", "PBEsol single point on the perfect supercell in our DFT code (216 atoms): 13 s on 16 vCPUs (AMD EPYC).", "RPBE single point on the perfect supercell in our DFT code (216 atoms): 14 s on 16 vCPUs (AMD EPYC).", "r²SCAN stresses of the perfect crystal, for its volume, in our DFT code (1 atoms): 4 s on 8 vCPUs (AMD EPYC)."]}